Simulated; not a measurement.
{"film": "NbSi2", "face": "NbSi₂(10-12)", "precursor": "Nb(N(CH3)2)5", "co_reactants": ["SiH2I2"], "about": "A calculated cycle of thermal atomic layer deposition (ALD), in growth on one face of the film itself, so it says nothing of nucleation on another material. Its values are calculated, and use a measurement only where they say so. The precursor and the process may never have been tried, and volatility wasn't calculated. * marks an adsorbed species, (g) a gas and (s) a solid. Formulas show which atoms are joined, and no multiple bonds.", "caveat": "In rev-vdW-DF2's tests of this slab with Cl, CO and an adatom, a finer k-mesh than the energies' moved an energy of adsorption by up to 0.006 eV (0.5%), a wider cell (where the site was the same) by 0.01 eV (1.0%), and more held layers by 0.03 eV (2.5%), where the percentages are of those energies' mean size.", "series": ["Thermal ALD on NbSi₂(10-12) with SiH2I2, in which the metal's precursor changes", "Thermal ALD on NbSi₂(10-12) from Nb(N(CH3)2)5, in which the co-reactant changes", "Thermal ALD from Nb(N(CH3)2)5 and SiH2I2, in which the film or its face changes"], "method": {"slab": "The slab was cut from the crystal at rev-vdW-DF2's lattice (a = 4.810, c = 6.607 Å), and is 7.6 Å thick, with its lowest 52% of atoms held and Si outermost. In rev-vdW-DF2 it had the lowest surface energy, by only 1 to 3%, of 24 endings of 6 low-index faces that aren't polar, each in its smallest cell, at chemical potentials midway between those of the film's equilibria with its two neighbouring solids.", "dft": "Plane-wave PAW DFT in our DFT code. Each adsorbed fragment and each step was calculated alone on a slab about 11 to 14 Å wide. Learned potentials proposed poses and paths, and rev-vdW-DF2 gave the structures and the adsorbates' harmonic vibrations. r²SCAN+rVV10, optB88-vdW and RPBE are single points on those. optB88-vdW is close kin to rev-vdW-DF2, so their agreement shows little. RPBE has no dispersion, and can leave a molecule unbound on those structures, which acts as a false barrier to its landing, so its kinetics means little for bulky precursors.", "network": "The steps were listed by rule: the loss of each ligand, the scissions of small fragments, chosen transfers of H and of ligands, and the ways to volatile products. A step outside that list may be faster. A metal complex or silane that any of our cycles doses is taken only in the pose in which it lands, even where a step makes it on the face. Some have a form that is lower by 0.2 to about 2 eV, so such a step can be far too slow. A larger ligand breaks down only by the one or two routes that a rough search with the learned potential PET-MAD found easiest, and takes H in one order. That choice matters: for one Ru precursor, adding other cycles' carbon fragments cut the growth 7 to 600 times, and the precursor's own deposition thousands of times.", "rates": "Harmonic transition-state theory, on the adsorbates' own modes less a saddle's lowest, with those under 50 cm⁻¹ raised to that, and ideal gases with their full entropy. There's no tunnelling, and equivalent paths count once. Diffusion and a molecule's landing in its adsorbed state are assumed to have no barrier. An atom joins or leaves a solid, with no barrier, as a bare adatom. On a flat face a lone one usually lies well above the solid, so the last ligand may leave more easily at a real step or island. A metal atom can also do so with one of the face's O, as at a kink, and in a further run with one halogen. Either can give etching, which may or may not be real. Where DFT's layers of a compound film's own elements, or of Al or Zn, gather into islands, atoms also pass straight between those and the solids, which can speed etching as well as growth, though a step's values are a lone adatom's. Other atoms first have to leave theirs.", "simulation": "Our own mean-field rate equations, with 15 sites a nm² and nothing fitted to measurements, ran from the clean face for up to 100 cycles. Residues can go on building up for thousands, so even a growth that isn't marked as still changing may later fall, or stop. By-products never return, one with a metal, Si or B but no C or H leaves no faster than its vapour pressure in that functional allows (where it isn't also a reactant, and the calculated solids and 100 Pa of O2 can make it up; RPBE's is often many powers of ten above the others', and can give false etching), and the face keeps its structure. In a cycle, residues stay on top and block the face, and a solid that their chemical potentials favour is only noted. The precursor was also run by itself, on the steps that all its cycles on this face share, and once more with its metal's carbides, nitrides, oxides and phosphides free to grow and one atomic layer of the film within reach. Any carbon of its own can also become graphite, with no barrier, in a third such run, and in no other. In those three its own O, and its N except on a nitride, are crowded as its other fragments are. No other solid has a surface of its own, so the model can miss the growth of an oxide that ends a real window. The cycles ended sooner only where they repeated exactly, or were very slow to integrate. Any others are marked as still changing if their deposit varied by over 5% plus 0.005 atoms a nm² in the last 30, unless they swing. A swing's mean can depend on the time steps. The metal and each calculated compound of the film's two elements can grow, with no barrier to nucleation or to mixing, though a bare metal atom reaches a compound only through its pure solid, and one atomic layer of the earlier film can react in each cycle, or in the whole of a reactant's run by itself. Many windows rest on that depth. Si or B that nothing takes up stays adsorbed, so its dose limits itself by assumption. Bare foreign adatoms that are under 1e-20 a site name no solid, unless the face also holds islands of them, or bare carbon chains.", "crowding": "A fragment's binding weakens as in DFT's layers of it, or of one with the same two or more atoms other than H, and steeply beyond the densest, which a small cell can make too sharp for a large ligand. Any other, and NH3, is raised by the layer's spreading pressure times its van der Waals footprint, and if it's volatile by at most its binding. Any attraction in DFT's layers is left out, unless single atoms gather into islands. A gas with a calculated vapour pressure counts as volatile above 1e-4 Pa, a sharp switch that can itself start or stop the growth. Only this cycle's own layers lend their curves, so another cycle on this face may crowd the same fragment differently. A molecule that may lie on top of the layer takes almost no room, so one that evaporates slowly can pile up past a layer. A metal complex's saddle is raised as its reactants are, and any other by the mean of its two sides. There are no hydrogen bonds between unlike species, so NH3 and H2O are hindered too much. In 5678 of our rev-vdW-DF2 calculations of a fragment or a saddle in a layer of another, made after this rule was chosen, the mean rise was 0.52 eV, and 0.80 eV by this rule, whose mean error was 0.50 eV (77% of the rises' mean size). 40% of those layers were of O, CO, Cl or F, and 75% on pure metals. A full layer can jam, since a step's products need their whole size in it, which can give a false lack of growth. Growth can be very sensitive to those sizes: making one residue 7% smaller cut one cycle's a hundredfold, and giving fragments that differ only in H their own sizes, in place of one, moved some onsets by over 200 K, in several functionals alike. The model also assumes that H crowds only H, that bare metal atoms crowd only each other, that a co-reactant's own O, N, halogen, Si, B, Al or Zn species crowd only each other (but for O beside a halide or oxide precursor), and that all the rest crowd each other. In DFT's layers those groups do crowd each other. The assumption stands in for a real layer's defects and for reactions on top of it, so the groups' amounts can add up to more than a real face holds. One further run has a single group. Where a layer was calculated in two cells, and its lone fragment binds more strongly in the wider one than in the narrower, that gain is left out, as is any smaller repulsion."}, "checks_against_measurements": ["This model missed our pass mark against published processes (70% of each outcome right, and temperatures within 50 K, better than guessing their median and 75% in order). So did an earlier version, whose cases guided its changes. It ran at its own doses, on flat faces, and is fitted to no case, but wasn't built blind to any. Growth counted, self-limited or not, at any temperature that the paper tried, unless one foreign solid stayed favoured. The figures are rev-vdW-DF2's. Its new cases are too few for a pass. Of 6 processes that grew the metal, it grew it in 3, but all of those are just old cases with one more dose. In 6 that grew an oxide or a nitride, it grew no metal, but nothing else either. For 7 precursors, its temperatures of decomposition were a mean 219 K from the published ones (42% of the absolute temperature; +162 K with its sign), or 120 K (23%; +40 K) if their carbon can become graphite, against 85 K for guessing their median. Many of the published ones are only upper bounds, and one is disputed. On the old cases, which are no test of the changes, it grew the metal in 19 of the 24 that did (RPBE in 4, and rev-vdW-DF2 in 2 if every adsorbate crowds every other), and wrongly in 3 of the 11 that didn't. It was off by 78 K (16%; +58 K) in 18 lowest reported temperatures of growth, against 47 K for guessing, and by 267 K (50%; +255 K) in 8 of decomposition, or 126 K (24%; +37 K) with graphite, against 86 K. Temperatures outside 50 to 650 °C count as those ends, and without graphite 9 of the 15 precursors didn't decompose below 650 °C. Most of the processes that grew the metal burn the ligands of Ru, Rh or Ir, and none confirms the model's growth from a chloride, or of a silicide or an aluminide.", "Against the tabulated enthalpies of 26 whole reactions of 12 precursors (halides, carbonyls and RuO₄), for each molecule of precursor, the mean absolute error was 1.57 eV (47% of the mean size) in rev-vdW-DF2, 1.59 (47%) in r²SCAN+rVV10, 1.94 (57%) in optB88-vdW and 1.76 (52%) in RPBE. Every one was too far uphill in every method, so the methods' spread doesn't show this error. VASP repeated three of them in all but RPBE, and was a further 0.05 to 0.36 eV uphill (2% to 13% of the error). In rev-vdW-DF2, 93 differences between them of over 0.3 eV (5.1 on average) were 15% off, and 95% had the right sign. So rev-vdW-DF2 missed our pass mark (0.5 eV and 15%). For 3 that burn two precursors' ligands, the mean absolute error was 5.53 eV (8.9% of the mean size) in rev-vdW-DF2, 4.46 (7.1%) in r²SCAN+rVV10, 5.67 (9.1%) in optB88-vdW and 4.88 (7.8%) in RPBE. So rev-vdW-DF2 missed our pass mark (the same).", "Against 15 barriers of small molecules on Ru, Rh, Ir and NiAl, derived from measurements (three are those of functionals that match molecular beams, one of them RPBE), the mean absolute error was 0.41 eV (46% of the mean size) in rev-vdW-DF2, 0.50 (55%) in r²SCAN+rVV10, 0.35 (39%) in optB88-vdW and 0.16 (18%) in RPBE. On average rev-vdW-DF2 put the 7 from the gas 0.56 eV (77%) too low, the 5 splittings on the surface 0.29 eV (31%) too low and the 3 recombinations 0.28 eV (22%) too high. In rev-vdW-DF2, 29 differences between them of over 0.2 eV (0.87 on average) were 58% off, and 86% had the right sign. So rev-vdW-DF2 missed our pass mark (0.2 eV and 25%, with differences under 50% off and 85% right in sign). RPBE met it. Trends between faces are barely tested. No measured case had a halogen, a precursor or a large ligand, or was on Mo or a silicide.", "Against 9 binding energies of H, O and small molecules on Ru, Rh and Ir, derived from measurements, the mean absolute error was 0.33 eV (29% of the mean size) in rev-vdW-DF2, 0.49 (43%) in r²SCAN+rVV10, 0.33 (29%) in optB88-vdW and 0.29 (25%) in RPBE. In rev-vdW-DF2, all of them were too strong. RPBE's error is mostly that of NH₃ and two alkanes, which it binds too weakly or not at all. So rev-vdW-DF2 missed our pass mark (0.2 eV and 25%, with differences under 50% off and 85% right in sign). Trends between faces are barely tested. No measured case had a halogen, a precursor or a large ligand, or was on Mo or a compound."], "this_network": {"fragments": 78, "steps": {"with a saddle": 117, "with no saddle on their lowest proposed path": 2, "with an estimated top": 2}, "layers": 17}, "how_steps_are_given": "All are for the bare face, and count from reactants that lie apart, so crowding changes them. A rate is the constant times each reactant's coverage, and a landing's is for one site at its dose's pressure. The lists of fastest steps rank only scissions, chosen transfers and desorption, and not additions or most other reverse steps, which may be faster.", "cycle": {"simulation": "rev-vdW-DF2's at 400 °C", "outcome": "self-limited growth, with solid Si3N4 favoured", "its last cycle's balance for each Nb atom, to two figures, without traces but with side reactions, which an endless supply of gas can make huge": "Nb(N(CH3)2)5(g) + 31000 SiH2I2(g) → NbSi2(s) + 1.9 SiI4(g) + 0.45 CH3NCH2(g) + 1.9 C2H4(g) + 31000 SiI2(g) + 6.4 SiH3I(g) + 4.5 HCN(g) + 31000 H2(g) + 0.31 SiH4(g) + 0.81 CH4(g) + 6.8 HI(g) + 0.5 I(g)", "route": "One closed route along that cycle's net flows, for one unit of NbSi2. Others run beside it, so its net reaction needn't be the balance.", "net": {"reaction": "Nb(N(CH3)2)5(g) + 23/4 SiH2I2(g) → NbSi2(s) + 5/2 C2H4(g) + 15/4 SiI2(g) + 5 HCN(g) + 45/4 H2(g) + 4 HI(g)", "electronic energy, and free energy at 200, 300 and 400 °C with each gas at 1 bar, in eV": {"rev-vdW-DF2": [18.28, 2.72, 0.0, -2.73], "r²SCAN+rVV10": [21.08, 5.51, 2.8, 0.07], "optB88-vdW": [18.53, 2.97, 0.25, -2.48], "RPBE": [15.55, -0.01, -2.73, -5.46]}, "by_other_methods": {"about": "Enthalpy at 298 K, partly from measurement. The gases and the solid's free atoms are in each method, in Gaussians, with rev-vdW-DF2's vibrations. It has no spin–orbit coupling, whose lowering of a heavy atom would put deposition further downhill. No rate or simulation uses it. Against the tabulated enthalpies of 12 reductions of gaseous halides and oxides by H₂, the mean absolute error was 0.46 eV (20% of the mean size) in ωB97M-V, 0.55 (23%) in ωB97M(2) and 0.35 (15%) in CCSD(T). So ωB97M-V missed our pass mark (0.5 eV and 15%). On the 26 reactions by which the slabs' methods were checked, the mean absolute error was 0.72 eV (21% of the mean size) in ωB97M-V, 0.85 (25%) in ωB97M(2) and 0.32 (9.4%) in CCSD(T). On the 3 that burn ligands, the mean absolute error was 1.68 eV (2.7% of the mean size) in ωB97M-V, 1.68 (2.7%) in ωB97M(2) and 0.32 (2.1%) in CCSD(T) (on the 1 that gave a value). No scored case had Rh or Ir.", "enthalpy_at_25_°C_eV": {"CCSD(T)": 15.24, "ωB97M-V": 15.65, "ωB97M(2)": 15.87}}}, "doses": [{"dose": "Nb(N(CH3)2)5", "sum": "Nb(N(CH3)2)5(g) + 2 Si* → NbSi2(s) + 5 HCN(g) + 45/4 H2(g) + 5/2 CHC*", "steps": [{"step": "Nb(N(CH3)2)5(g) → Nb(N(CH3)2)5*", "rev-vdW-DF2": [-0.97, 0.0, 3.7, 3.6, 3.6], "r²SCAN+rVV10": [-1.0, 0.0, 3.7, 3.6, 3.6], "optB88-vdW": [-1.18, 0.0, 3.7, 3.6, 3.6], "RPBE": [0.63, 0.63, -9.2, -7.8, -6.8]}, {"step": "Nb(N(CH3)2)5* → Nb(CH3NCH2)(N(CH3)2)4* + H*", "rev-vdW-DF2": [-0.88, 0.3, 11.5, 11.8, 12.1], "r²SCAN+rVV10": [-1.14, 0.23, 12.2, 12.5, 12.7], "optB88-vdW": [-0.7, 0.35, 10.9, 11.4, 11.8], "RPBE": [0.17, 0.17, 7.7, 7.9, 8.2], "bonds_at_the_saddle": "C–H 1.52 Å", "log10_prefactor": 14.5}, {"step": "Nb(CH3NCH2)(N(CH3)2)4* → Nb(N(CH3)2)4* + CH3NCH2*", "rev-vdW-DF2": [-1.29, 0.74, 5.3, 6.7, 7.6], "r²SCAN+rVV10": [-1.33, 0.64, 6.3, 7.5, 8.3], "optB88-vdW": [-1.24, 0.76, 5.1, 6.5, 7.5], "RPBE": [-1.2, 0.85, 4.1, 5.7, 6.8], "bonds_at_the_saddle": "Nb–C 2.70 Å", "log10_prefactor": 13.1}, {"step": "Nb(N(CH3)2)4* → Nb(N(CH3)2)3* + N(CH3)2*", "rev-vdW-DF2": [-2.06, 0.31, 9.6, 10.2, 10.6], "r²SCAN+rVV10": [-2.14, 0.35, 9.2, 9.9, 10.3], "optB88-vdW": [-1.91, 0.32, 9.5, 10.1, 10.6], "RPBE": [-2.11, 0.43, 8.4, 9.2, 9.7], "bonds_at_the_saddle": "Nb–N 2.94 Å", "log10_prefactor": 12.9}, {"step": "Nb(N(CH3)2)3* → Nb(N(CH3)2)2* + N(CH3)2*", "rev-vdW-DF2": [-0.46, 2.8, 4.6, 5.8], "r²SCAN+rVV10": [-0.51, 0.99, 3.0, 4.7, 6.0], "optB88-vdW": [-0.39, 0.99, 2.9, 4.7, 6.0], "RPBE": [-0.35, 1.14, 1.4, 3.4, 4.8], "bonds_at_the_saddle": "Nb–N 3.99 Å", "log10_prefactor": 13.5}, {"step": "Nb(N(CH3)2)2* → Nb(N(CH3)2)* + N(CH3)2*", "rev-vdW-DF2": [-0.22, 0.57, 8.5, 9.5, 10.2], "r²SCAN+rVV10": [-0.26, 0.65, 7.7, 8.9, 9.7], "optB88-vdW": [-0.18, 0.57, 8.5, 9.6, 10.3], "RPBE": [-0.34, 0.39, 10.4, 11.1, 11.6], "bonds_at_the_saddle": "Nb–N 3.94 Å", "log10_prefactor": 14.6}, {"step": "Nb(N(CH3)2)* → Nb* + N(CH3)2*", "rev-vdW-DF2": [0.18, 1.05, 0.4, 2.4, 3.8], "r²SCAN+rVV10": [-0.04, 1.16, -0.7, 1.5, 3.0], "optB88-vdW": [0.2, 1.05, 0.4, 2.4, 3.8], "RPBE": [0.62, 1.29, -2.1, 0.3, 2.0], "bonds_at_the_saddle": "Nb–N 3.98 Å", "log10_prefactor": 11.7}, {"step": "N(CH3)2* → CH3NCH2* + H*", "times": "4", "rev-vdW-DF2": [0.27, 1.36, 0.0, 2.3, 3.9], "r²SCAN+rVV10": [0.28, 1.52, -1.8, 0.8, 2.6], "optB88-vdW": [0.28, 1.45, -1.0, 1.4, 3.1], "RPBE": [0.38, 1.46, -1.1, 1.4, 3.1], "bonds_at_the_saddle": "C–H 1.50 Å", "log10_prefactor": 14.2}, {"step": "CH3NCH2* → CH3NCH* + H*", "times": "5", "rev-vdW-DF2": [-0.11, 0.61, 8.0, 8.9, 9.6], "r²SCAN+rVV10": [-0.13, 0.64, 7.8, 8.7, 9.4], "optB88-vdW": [-0.06, 0.71, 7.0, 8.1, 8.8], "RPBE": [-0.01, 0.78, 6.3, 7.5, 8.4], "bonds_at_the_saddle": "C–H 1.68 Å", "log10_prefactor": 14.3}, {"step": "CH3NCH* → CH3N* + CH*", "times": "5", "rev-vdW-DF2": [-1.03, 0.65, 7.0, 8.2, 8.9], "r²SCAN+rVV10": [-1.2, 0.68, 6.8, 7.9, 8.8], "optB88-vdW": [-1.1, 0.6, 7.6, 8.6, 9.3], "RPBE": [-0.94, 0.73, 6.2, 7.5, 8.4], "bonds_at_the_saddle": "C–N 2.11 Å", "log10_prefactor": 13.9}, {"step": "CH3N* → CH2N* + H*", "times": "5", "rev-vdW-DF2": [0.22, 0.91, 4.7, 6.2, 7.2], "r²SCAN+rVV10": [0.27, 0.98, 4.0, 5.5, 6.6], "optB88-vdW": [0.26, 0.96, 4.2, 5.7, 6.8], "RPBE": [0.41, 1.07, 3.0, 4.7, 6.0], "bonds_at_the_saddle": "C–H 1.66 Å", "log10_prefactor": 14.2}, {"step": "CH2N* → CH2* + N*", "times": "5", "rev-vdW-DF2": [-0.47, 0.91, 3.8, 5.4, 6.6], "r²SCAN+rVV10": [-0.59, 0.94, 3.5, 5.2, 6.3], "optB88-vdW": [-0.51, 0.89, 4.0, 5.6, 6.7], "RPBE": [-0.45, 0.92, 3.8, 5.4, 6.5], "bonds_at_the_saddle": "C–N 1.92 Å", "log10_prefactor": 13.5}, {"step": "CH2* → CH* + H*", "times": "5", "rev-vdW-DF2": [-0.16, 0.54, 8.4, 9.2, 9.8], "r²SCAN+rVV10": [-0.18, 0.64, 7.4, 8.4, 9.1], "optB88-vdW": [-0.17, 0.58, 8.0, 8.9, 9.5], "RPBE": [-0.1, 0.6, 7.8, 8.7, 9.4], "bonds_at_the_saddle": "C–H 1.62 Å", "log10_prefactor": 14.0}, {"step": "2 CH* → C2H2*", "times": "5/2", "rev-vdW-DF2": [0.37, 1.13, 1.4, 3.5, 5.0], "r²SCAN+rVV10": [0.37, 1.32, -0.6, 1.9, 3.6], "optB88-vdW": [0.4, 1.22, 0.5, 2.7, 4.3], "RPBE": [0.22, 1.16, 1.1, 3.3, 4.8], "bonds_at_the_saddle": "C–C 1.82 Å", "log10_prefactor": 13.4}, {"step": "C2H2* → CHC* + H*", "times": "5/2", "rev-vdW-DF2": [-0.17, 0.88, 5.1, 6.5, 7.5], "r²SCAN+rVV10": [-0.12, 1.09, 2.9, 4.7, 5.9], "optB88-vdW": [-0.15, 0.97, 4.1, 5.7, 6.8], "RPBE": [0.01, 1.08, 3.0, 4.8, 6.0], "bonds_at_the_saddle": "C–H 1.50 Å", "log10_prefactor": 14.2}, {"step": "CH* + N* → HCN*", "times": "5", "rev-vdW-DF2": [0.7, 1.63, -4.1, -1.1, 1.1], "r²SCAN+rVV10": [0.76, 1.8, -6.0, -2.6, -0.3], "optB88-vdW": [0.79, 1.72, -5.1, -1.9, 0.3], "RPBE": [0.65, 1.6, -3.8, -0.8, 1.2], "bonds_at_the_saddle": "C–N 1.78 Å", "log10_prefactor": 13.2}, {"step": "HCN* → HCN(g)", "times": "5", "rev-vdW-DF2": [2.18, 2.18, -5.1, -1.1, 1.6], "r²SCAN+rVV10": [2.31, 2.31, -6.4, -2.3, 0.7], "optB88-vdW": [2.12, 2.12, -4.5, -0.7, 2.0], "RPBE": [1.36, 1.36, 3.6, 6.0, 7.7], "log10_prefactor": 18.0}, {"step": "2 H* → H2*", "times": "45/4", "note": "Its top is the highest of several saddles.", "rev-vdW-DF2": [0.68, 1.35, -0.7, 1.9, 3.7], "r²SCAN+rVV10": [0.78, 1.51, -2.5, 0.4, 2.5], "optB88-vdW": [0.68, 1.31, -0.3, 2.2, 4.0], "RPBE": [0.61, 1.27, 0.1, 2.6, 4.3], "bonds_at_the_saddle": "H–H 0.77 Å", "log10_prefactor": 13.7}, {"step": "H2* → H2(g)", "times": "45/4", "rev-vdW-DF2": [0.23, 0.23, 13.0, 13.1, 13.1], "r²SCAN+rVV10": [0.3, 0.3, 12.4, 12.8, 13.1], "optB88-vdW": [0.16, 0.16, 13.0, 13.1, 13.1], "RPBE": [0.02, 0.02, 13.0, 13.1, 13.1], "log10_prefactor": 15.1}, {"step": "Nb* → Nb(s)", "reaction_energy_eV": {"rev-vdW-DF2": -0.3, "r²SCAN+rVV10": 0.05, "optB88-vdW": -0.34, "RPBE": -0.16}}, {"step": "1/2 Nb(s) + Si* → 1/2 NbSi2(s)", "times": "2", "reaction_energy_eV": {"rev-vdW-DF2": -0.68, "r²SCAN+rVV10": -0.78, "optB88-vdW": -0.56, "RPBE": -0.66}}]}, {"dose": "SiH2I2", "sum": "23/4 SiH2I2(g) + 5/2 CHC* → 5/2 C2H4(g) + 15/4 SiI2(g) + 4 HI(g) + 2 Si*", "steps": [{"step": "SiH2I2(g) → SiH2I2*", "times": "23/4", "rev-vdW-DF2": [-1.57, 0.0, 4.7, 4.6, 4.6], "r²SCAN+rVV10": [-1.6, 0.0, 4.7, 4.6, 4.6], "optB88-vdW": [-1.5, 0.0, 4.7, 4.6, 4.6], "RPBE": [-0.36, 0.0, 4.0, 3.6, 3.3]}, {"step": "SiH2I2* → SiHI* + H* + I*, with no saddle by assumption", "times": "23/4", "note": "Many starts of SiH2I2* fell apart as they relaxed on the learned potential PET-MAD, so the simulation lets it split and rejoin with no saddle, beside any path that has one. DFT didn't test that.", "reaction_energy_eV": {"r²SCAN+rVV10": -1.11, "optB88-vdW": -0.87, "RPBE": -1.03}}, {"step": "SiHI* → SiI* + H*", "times": "23/4", "rev-vdW-DF2": [-0.45, 0.02, 13.0, 13.1, 13.1], "r²SCAN+rVV10": [-0.53, 0.03, 13.0, 13.1, 13.1], "optB88-vdW": [-0.45, 0.04, 13.0, 13.0, 13.1], "RPBE": [-0.45, 0.02, 13.0, 13.1, 13.1], "bonds_at_the_saddle": "Si–H 1.94 Å", "log10_prefactor": 13.3}, {"step": "CHC* + H* → C2H2*", "times": "5/2", "rev-vdW-DF2": [0.17, 1.05, 2.4, 4.3, 5.7], "r²SCAN+rVV10": [0.12, 1.21, 0.8, 3.0, 4.5], "optB88-vdW": [0.15, 1.13, 1.6, 3.7, 5.1], "RPBE": [-0.01, 1.07, 2.2, 4.2, 5.5], "bonds_at_the_saddle": "C–H 1.50 Å", "log10_prefactor": 13.6}, {"step": "C2H2* + H* → CH2CH*", "times": "5/2", "rev-vdW-DF2": [0.1, 0.74, 5.3, 6.7, 7.6], "r²SCAN+rVV10": [0.14, 0.93, 3.2, 5.0, 6.2], "optB88-vdW": [0.12, 0.78, 4.8, 6.3, 7.3], "RPBE": [0.02, 0.8, 4.7, 6.2, 7.2], "bonds_at_the_saddle": "C–H 1.47 Å", "log10_prefactor": 13.2}, {"step": "CH2CH* + H* → C2H4*", "times": "5/2", "rev-vdW-DF2": [0.17, 1.02, 2.5, 4.3, 5.6], "r²SCAN+rVV10": [0.25, 1.21, 0.4, 2.6, 4.2], "optB88-vdW": [0.12, 1.0, 2.7, 4.5, 5.8], "RPBE": [0.1, 1.0, 2.6, 4.4, 5.7], "bonds_at_the_saddle": "C–H 1.81 Å", "log10_prefactor": 13.3}, {"step": "C2H4* → C2H4(g)", "times": "5/2", "rev-vdW-DF2": [1.16, 1.16, 5.4, 7.4, 8.8], "r²SCAN+rVV10": [1.36, 1.36, 3.2, 5.7, 7.3], "optB88-vdW": [1.1, 1.1, 6.0, 7.9, 9.3], "RPBE": [0.48, 0.48, 12.6, 13.1, 13.1], "log10_prefactor": 17.6}, {"step": "SiI* → Si* + I*", "times": "2", "rev-vdW-DF2": [-0.25, 0.42, 7.8, 8.6, 9.2], "r²SCAN+rVV10": [-0.26, 0.51, 6.9, 7.9, 8.5], "optB88-vdW": [-0.29, 0.44, 7.6, 8.5, 9.0], "RPBE": [-0.15, 0.56, 6.4, 7.4, 8.1], "bonds_at_the_saddle": "Si–I 2.62 Å", "log10_prefactor": 12.3}, {"step": "SiI* + I* → SiI2*", "times": "15/4", "rev-vdW-DF2": [0.95, 1.02, 2.0, 3.9, 5.3], "r²SCAN+rVV10": [0.89, 1.15, 0.7, 2.8, 4.3], "optB88-vdW": [0.92, 0.96, 2.7, 4.5, 5.8], "RPBE": [0.94, 0.99, 2.4, 4.2, 5.5], "bonds_at_the_saddle": "I–Si 2.88 Å", "log10_prefactor": 12.9}, {"step": "SiI2* → SiI2(g)", "times": "15/4", "rev-vdW-DF2": [2.43, 2.43, -7.7, -3.4, -0.4], "r²SCAN+rVV10": [2.86, 2.86, -12.3, -7.2, -3.6], "optB88-vdW": [2.29, 2.29, -6.3, -2.2, 0.6], "RPBE": [1.46, 1.46, 2.6, 5.1, 6.8], "log10_prefactor": 17.9}, {"step": "H* + I* → HI*", "times": "4", "rev-vdW-DF2": [1.76, 1.87, -5.8, -2.4, 0.0], "r²SCAN+rVV10": [1.95, 1.95, -6.8, -3.1, -0.5], "optB88-vdW": [1.74, 1.84, -5.5, -2.2, 0.2], "RPBE": [1.63, 1.8, -5.1, -1.8, 0.5], "bonds_at_the_saddle": "I–H 1.71 Å", "log10_prefactor": 14.0}, {"step": "HI* → HI(g)", "times": "4", "rev-vdW-DF2": [0.38, 0.38, 11.3, 11.9, 12.2], "r²SCAN+rVV10": [0.39, 0.39, 11.2, 11.8, 12.1], "optB88-vdW": [0.38, 0.38, 11.3, 11.9, 12.2], "RPBE": [-0.09, 0.0, 13.0, 13.1, 13.1], "log10_prefactor": 15.2}]}]}, "competing_reactions": {"fastest_steps_of_each_reactant_and_ligand": {"Nb(N(CH3)2)5*": [{"step": "Nb(N(CH3)2)5* → Nb(CH3NCH2)(N(CH3)2)4* + H*", "values": "as above"}, {"step": "Nb(N(CH3)2)5* → Nb(N(CH3)2)5(g)", "rev-vdW-DF2": [0.97, 0.97, 8.7, 10.4, 11.5], "r²SCAN+rVV10": [1.0, 1.0, 8.4, 10.1, 11.3], "optB88-vdW": [1.18, 1.18, 6.5, 8.5, 9.9], "RPBE": [-0.63, 0.0, 13.0, 13.1, 13.1], "log10_prefactor": 18.9}, {"step": "Nb(N(CH3)2)5* + H* → Nb(N(CH3)2)4* + HN(CH3)2*", "note": "Its top is the highest of several saddles.", "rev-vdW-DF2": [-1.81, 0.5, 7.2, 8.1, 8.8], "r²SCAN+rVV10": [-2.06, 0.45, 7.7, 8.6, 9.2], "optB88-vdW": [-1.61, 0.53, 6.9, 7.8, 8.5], "RPBE": [-1.13, 0.52, 7.0, 7.9, 8.6], "bonds_at_the_saddle": "Nb–N 2.19 Å, N–H 1.65 Å", "log10_prefactor": 12.5}], "SiH2I2*": [{"step": "SiH2I2* → SiHI* + H* + I*, with no saddle by assumption", "values": "as above"}, {"step": "SiH2I2* → SiH2I* + I*", "rev-vdW-DF2": [-0.83, 0.02, 12.3, 12.3, 12.3], "r²SCAN+rVV10": [-0.85, 0.0, 12.4, 12.4, 12.4], "optB88-vdW": [-0.69, 0.02, 12.2, 12.3, 12.3], "RPBE": [-0.81, 0.06, 11.8, 11.9, 12.0], "bonds_at_the_saddle": "I–Si 3.02 Å", "log10_prefactor": 12.4}, {"step": "SiH2I2* → SiHI2* + H*", "note": "Its lowest proposed path had no saddle. Any further barrier is the height of a pose on that path over the lowest one. In DFT further bonds parted beyond its top.", "rev-vdW-DF2": [-0.19, 0.44, 8.7, 9.4, 9.9], "r²SCAN+rVV10": [-0.16, 0.48, 8.4, 9.1, 9.7], "optB88-vdW": [-0.18, 0.52, 7.9, 8.7, 9.3], "RPBE": [-0.23, 0.31, 10.1, 10.6, 10.9], "log10_prefactor": 13.3}, {"step": "SiH2I2* → SiH2I2(g)", "rev-vdW-DF2": [1.57, 1.57, 0.8, 3.5, 5.4], "r²SCAN+rVV10": [1.6, 1.6, 0.4, 3.2, 5.1], "optB88-vdW": [1.5, 1.5, 1.5, 4.1, 5.9], "RPBE": [0.36, 0.36, 13.0, 13.1, 13.1], "log10_prefactor": 17.3}], "N(CH3)2*": [{"step": "N(CH3)2* → CH3NCH2* + H*", "values": "as above"}]}, "the_precursor_alone": {"gases_given_off_less_taken_up_per_nm2": {"H2(g)": 6.3, "HCN(g)": 1.1, "Nb(N(CH3)2)5(g)": -0.53, "CH3NCH2(g)": 0.15, "HN(CH3)2(g)": 0.028, "C2H2(g)": 0.0056}, "left_on_each_nm2": {"Si*": 2.0, "N*": 1.3, "CHC*": 1.3, "C2*": 0.61}, "one_of_its_routes": "3/7 NbSi2(s) + Nb(N(CH3)2)5(g) → 2/7 Nb5Si3(s) + 5 CH3NCH2(g) + 5/2 H2(g)", "steps": [{"step": "Nb(N(CH3)2)5(g) → Nb(N(CH3)2)5*", "values": "as above"}, {"step": "Nb(N(CH3)2)5* → Nb(CH3NCH2)(N(CH3)2)4* + H*", "values": "as above"}, {"step": "Nb(CH3NCH2)(N(CH3)2)4* → Nb(N(CH3)2)4* + CH3NCH2*", "values": "as above"}, {"step": "Nb(N(CH3)2)4* → Nb(N(CH3)2)3* + N(CH3)2*", "values": "as above"}, {"step": "Nb(N(CH3)2)3* → Nb(N(CH3)2)2* + N(CH3)2*", "values": "as above"}, {"step": "Nb(N(CH3)2)2* → Nb(N(CH3)2)* + N(CH3)2*", "values": "as above"}, {"step": "Nb(N(CH3)2)* → Nb* + N(CH3)2*", "values": "as above"}, {"step": "N(CH3)2* → CH3NCH2* + H*", "times": "4", "values": "as above"}, {"step": "CH3NCH2* → CH3NCH2(g)", "times": "5", "rev-vdW-DF2": [1.84, 1.84, -0.5, 2.7, 5.0], "r²SCAN+rVV10": [1.97, 1.97, -1.9, 1.6, 4.0], "optB88-vdW": [1.84, 1.84, -0.5, 2.7, 5.0], "RPBE": [0.87, 0.87, 9.8, 11.3, 12.3], "log10_prefactor": 18.9}, {"step": "2 H* → H2*", "times": "5/2", "values": "as above"}, {"step": "H2* → H2(g)", "times": "5/2", "values": "as above"}, {"step": "Nb* → Nb(s)", "values": "as above"}, {"step": "5/7 NbSi2(s) → 1/7 Nb5Si3(s) + Si*", "times": "2", "reaction_energy_eV": {"rev-vdW-DF2": 0.27, "r²SCAN+rVV10": 0.28, "optB88-vdW": 0.15, "RPBE": 0.23}}, {"step": "1/2 Nb(s) + Si* → 1/2 NbSi2(s)", "times": "2", "values": "as above"}]}, "by_thermodynamics": {"Nb(N(CH3)2)5": {"reaction": "17/4 NbSi2(s) + Nb(N(CH3)2)5(g) → 5/4 Si3N4(s) + 21/4 NbC(s) + 19/4 SiC(s) + 15 H2(g)", "electronic energy, and free energy at 200, 300 and 400 °C with each gas at 1 bar, in eV": {"rev-vdW-DF2": [-7.6, -18.1, -19.61, -21.15], "r²SCAN+rVV10": [-8.09, -18.6, -20.1, -21.64], "optB88-vdW": [-9.09, -19.6, -21.1, -22.64], "RPBE": [-3.12, -13.63, -15.13, -16.67]}}, "SiH2I2": {"reaction": "SiH2I2(g) → 1/2 Si(s) + 1/2 SiI4(g) + H2(g)", "electronic energy, and free energy at 200, 300 and 400 °C with each gas at 1 bar, in eV": {"rev-vdW-DF2": [-0.11, -0.29, -0.32, -0.35], "r²SCAN+rVV10": [-0.06, -0.24, -0.27, -0.3], "optB88-vdW": [-0.1, -0.27, -0.3, -0.34], "RPBE": [0.06, -0.11, -0.14, -0.17]}}}, "decomposition_in_the_gas": {"method": "Single points in Gaussian bases in our DFT code, on PBE0-D3(BJ) structures, for the single steps that a search with the learned potential OrbMol-v2 found likeliest. Saddles have transition-state theory's rates, and bonds that break without one a ceiling, from rejoining at every collision. Surfaces, chains and routes of several steps aren't counted, and can be far faster. Against 5 measured rates of silanes' and aluminium alkyls' eliminations at high pressure, the rates were off by a mean factor of 18.1 in ωB97M-V, 19.8 in PBE0-D3(BJ) and 86.0 in r²SCAN-D4. So ωB97M-V missed our pass mark (tenfold, with differences under 50% off and 85% right in sign). No transition metal's rate was checked, nor the slowing at low pressure. These rates aren't in the simulation.", "Nb(N(CH3)2)5": {"fastest_at_400_°C": "Nb(N(CH3)2)5 → Nb(N(CH3)2)4 + N(CH3)2", "log10 of a ceiling on the calculated channels' forward rate per second at 200, 300 and 400 °C": {"ωB97M-V": [-1.1, 2.0, 4.5], "PBE0-D3(BJ)": [0.4, 2.9, 5.1], "r²SCAN-D4": [0.0, 2.4, 4.3], "ωB97M(2)": [-1.1, 1.4, 3.3]}}, "SiH2I2": {"fastest_at_400_°C": "SiH2I2 → SiHI + HI", "log10 of the calculated channels' forward rate per second at 200, 300 and 400 °C": {"ωB97M-V": [-13.2, -8.7, -5.7], "PBE0-D3(BJ)": [-14.2, -9.5, -6.2], "r²SCAN-D4": [-14.1, -9.3, -6.1], "ωB97M(2)": [-13.8, -9.3, -6.1], "CCSD(T)": [-13.5, -9.0, -5.8]}}}}, "simulated_growth": {"about": "Simulated every 25 °C. Growth is the metal's atoms a nm² in the last cycle, and counts from 0.15. That deposit may then still be changing, by tenfold or more. What one reactant deposits otherwise is named at about that share, and etching is a net loss of the metal. Such rates assume an endless supply of gas. Self-limited growth needn't be saturated, since the cycle may clear the residues that stop a reactant by itself. A window is where growth is self-limited, the metal's share of the deposit is within 9 at.% of the film's, the precursor doesn't go on depositing with its residues, and no foreign solid is named. One is named only if it's favoured at the end of every dose (in unlimited growth, of the precursor's), among the elements and the incomplete set of compounds, nearly all binary, that were calculated. The face also has to hold over one atom a nm² of each of its foreign elements, even if only in whole ligands, so a solid may be favoured within a window too. Of several, the one that gains most for each of its atoms is named, though another may be more stable. All four functionals put every checked deposition from a halide, a carbonyl or RuO4 too far uphill, by about half of its enthalpy's mean size, so a lack of growth, or etching, may be false even where they agree.", "doubt": "Any metal from the precursor by itself grows at this compound face's rates, though it would soon cover the face, so such growth may be false. The precursor's carbon has no sink in the model's main runs, so any that stays shuts the face, and limits the growth by assumption. A lack of deposition by the precursor alone, or a window's upper end, is therefore no sign that it's stable. In the other limit, if its carbon can also become graphite with no barrier, which may be too easy, the precursor alone first goes on depositing at 475 °C in rev-vdW-DF2. Near or below the simulated amounts of NH*, N* and Si*, DFT's layers rebuild the face or react, so their saturation is unsure, and a real face may go on reacting.", "rev-vdW-DF2": {"Nb in a cycle": [0.005, 0, 0, 0, 0.0087, 0.08, 0.34], "Si in a cycle": [0.01, 0.0085, 0, 0, 0.017, 0.16, 0.67], "Nb from the precursor alone, with no sink for its carbon": [0.013, 0, 0, 0, 0.0066, 0.01, 0.029], "Nb from the precursor alone, if its residues can form solids, and its carbon graphite, with no barrier": [0.014, 0, 0.0096, 0, 0, 0.019, 0.055], "still_changing_in_the_last_cycle": "100 and 175 °C", "C left in broken ligands by its first dose": [11, 12, 11, 8.0, 5.1, 4.0, 3.8], "at_350_°C_where_the_cycles_give_no_growth": {"left_on_each_nm2": {"N*": 4.6, "SiI*": 3.3, "Si*": 2.5, "I*": 0.77}, "most_limiting_step": "HCN* → HCN(g), in the dose and purge of Nb(N(CH3)2)5. Its barrier on the bare face is 2.18 eV. Made ten times faster both ways, it raises the growth a few cycles later from 0.08 to 0.19, the most of 47 tried that pile up no residue."}}, "r²SCAN+rVV10": {"°C": [100, 150, 200, 250, 300, 350, 400], "Nb in a cycle": [0, 0, 0, 0.0064, 0.018, 0.1, 0.39], "Si in a cycle": [0, 0.0053, 0.0081, 0.013, 0.036, 0.2, 0.79], "Nb from the precursor alone, with no sink for its carbon": [0, 0.017, 0, 0, 0.018, 0.02, 0.087], "the same if its residues can form solids": [0, 0.018, 0, 0, 0, 0.025, 0.15], "Nb from the precursor alone, if its residues can form solids, and its carbon graphite, with no barrier": [0, 0.018, 0, 0.012, 0.029, 0.095, 0.21], "still_changing_in_the_last_cycle": "150 and 200 °C", "C left in broken ligands by its first dose": [12, 13, 13, 13, 9.3, 4.9], "at_350_°C_where_the_cycles_give_no_growth": {"left_on_each_nm2": {"N*": 5.6, "SiI*": 4.9, "Si*": 0.8, "I*": 0.61}, "most_limiting_step": "2 H* → H2*, in the dose and purge of SiH2I2. Its barrier on the bare face is 1.51 eV. Made ten times faster both ways, it raises the growth a few cycles later from 0.1 to 0.18, the most of 48 tried that pile up no residue."}}, "optB88-vdW": {"°C": [100, 150, 200, 250, 300, 350, 400], "Nb in a cycle": [0, 0.0053, 0, 0, 0.011, 0.12, 0.48], "Si in a cycle": [0.0066, 0.011, 0.0062, 0, 0.022, 0.24, 0.95], "Nb from the precursor alone, with no sink for its carbon": [0.014, 0, 0, 0, 0.013, 0.03, 0.11], "the same if its residues can form solids": [0.015, 0, 0, 0, 0.0064, 0.073, 0.19], "Nb from the precursor alone, if its residues can form solids, and its carbon graphite, with no barrier": [0.015, 0, 0.019, 0.0079, 0.02, 0.088, 0.21], "still_changing_in_the_last_cycle": "100 and 175 to 200 °C", "C left in broken ligands by its first dose": [12, 13, 12, 13, 8.8, 4.7, 3.9], "at_350_°C_where_the_cycles_give_no_growth": {"left_on_each_nm2": {"N*": 5.0, "Si*": 3.5, "SiI*": 2.1, "I*": 1.2}, "most_limiting_step": "Nb(CH3NCH2)(N(CH3)2)4* → Nb(N(CH3)2)4* + CH3NCH2*, in the dose and purge of Nb(N(CH3)2)5. Its barrier on the bare face is 0.76 eV. Made ten times faster both ways, it raises the growth a few cycles later from 0.12 to 0.3, the most of 44 tried that pile up no residue."}}, "RPBE": {"°C": [100, 150, 200, 250, 300, 350, 400], "Nb in a cycle": [0, 0, -0.024, -0.013, 0, 0, 0], "Si in a cycle": [0, 0, -0.048, -0.025, 0, 0, 0], "Nb from the precursor alone, with no sink for its carbon": [0, 0, 0, 0, 0, 0, 0], "Nb from the precursor alone, if its residues can form solids, and its carbon graphite, with no barrier": [0, 0, 0, 0, 0, 0, 0], "C left in broken ligands by its first dose": [0, 0, 0, 0, 0, 0, 0], "at_400_°C_where_the_cycles_give_no_growth": {"left_on_each_nm2": {"Si*": 14}}}, "rev-vdW-DF2, if every adsorbate crowds every other": {"50 to 125 °C": "no growth of NbSi2, with solid Si3N4 favoured", "150 °C": "no growth of NbSi2, with solid Nb3I8 favoured", "175 to 200 °C": "no growth of NbSi2", "225 to 300 °C": "etching, with solid Si3N4 favoured", "325 °C": "etching, with solid Si3N4 favoured; a dose converts or removes nearly all of the main solid within reach, so the amounts may depend on that assumed depth", "350 °C": "etching; a dose converts or removes nearly all of the main solid within reach, so the amounts may depend on that assumed depth", "375 °C": "etching", "400 to 475 °C": "etching; a dose converts or removes nearly all of the main solid within reach, so the amounts may depend on that assumed depth", "500 to 525 °C": "etching", "550 to 650 °C": "unlimited growth, with solid C favoured"}, "rev-vdW-DF2, if a metal atom can join or leave the film with one halogen, as at a kink": {"50 to 350 °C": "no growth of NbSi2, with solid Si3N4 favoured", "375 to 425 °C": "self-limited growth, with solid Si3N4 favoured", "450 to 475 °C": "self-limited growth, with solid SiC favoured", "500 to 650 °C": "unlimited growth, with solid SiC favoured; the precursor by itself deposits more if its residues can form NbC"}}, "one_simulated_cycle": {"about": "Only the largest amounts are given.", "doses": [{"dose": "Nb(N(CH3)2)5", "gases_given_off_less_taken_up": {"H2(g)": 3.8, "HCN(g)": 1.3, "Nb(N(CH3)2)5(g)": -0.34, "CH3NCH2(g)": 0.15, "SiI2(g)": 0.15}, "left_after_its_purge": {"Si*": 7.4, "N*": 2.8, "CHC*": 0.51, "SiI*": 0.42, "C2*": 0.4}, "change_in_solids": {"NbSi2(s)": 0.34}}, {"dose": "SiH2I2", "gases_given_off_less_taken_up": {"SiH2I2(g)": -10000, "SiI2(g)": 10000, "H2(g)": 10000, "HI(g)": 2.3, "SiH3I(g)": 2.2, "SiI4(g)": 0.64, "C2H4(g)": 0.62}, "left_after_its_purge": {"Si*": 8.0, "N*": 2.6, "SiI*": 0.71}, "change_in_solids": {}}]}, "simulated_window_up_to_400_°C": {"rev-vdW-DF2": "none", "r²SCAN+rVV10": "none", "optB88-vdW": "none", "RPBE": "none", "agreement": "No functional has one.", "rev-vdW-DF2, if every adsorbate crowds every other": "none", "rev-vdW-DF2, if a metal atom can join or leave the film with one halogen, as at a kink": "none", "self-limited growth, without the window's other conditions": {"rev-vdW-DF2": "375 to 400 °C", "r²SCAN+rVV10": "375 to 400 °C", "optB88-vdW": "375 to 400 °C", "RPBE": "none"}}}